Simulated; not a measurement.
{"formula": "SrCaCu", "space_group": "C2/m", "property": "optical response and colour of a metal", "method": {"name": "r²SCAN", "program": "dft", "known_error": "In our tests on 21 metals, its reflectance near 633 nm missed the measured one by 4 percentage points in the median, but by 19 to 28 in copper, TiN and AuAl₂, and in an earlier test by 38 in VN."}, "notes": ["The spectrum is that of independent particles, without local fields or spin–orbit coupling. The free electrons' damping isn't calculated, but taken as 0.1 eV. The transitions between bands are smeared by 0.1 eV, and their lifetimes, which would smooth peaks and dips, are left out.", "A reflectance is a flat surface's at normal incidence, and the colour is that of its mirror reflection in daylight. They and ε are means over polarisations. The film is free-standing and has that mean ε, and the sunlight is AM1.5G. The sphere is far smaller than the wavelength, and a value for a range is a mean over photon energy.", "r²SCAN puts the filled d bands of Cu too high, so any transitions from them begin too low, in a true metal by some tenths of an eV. Local fields would change ε most for light polarised perpendicular to its layers.", "The lowest plasmon is taken as the first energy at which ε₁ rises through zero with an ε₂ under 2, or under 5 if that zero is sharp. The strongest peak of energy loss can lie far higher. Over 8 eV ε₁ often grazes zero, so the plasmon can be many eV wide, and another zero could have counted. Its energy hasn't been tested against measurement."], "structure": {"cell": {"a": 13.637, "b": 4.191, "c": 8.947, "beta": 128.26}, "sites": [["Sr", "4i", 0.0735, 0, 0.3604], ["Ca", "4i", 0.3112, 0, 0.9058], ["Cu", "4i", 0.3938, 0, 0.3387]], "relaxed_in": "r²SCAN", "starting_structure": "a calculated one from the Alexandria database"}, "values": {"unscreened_plasma_energy_of_free_electrons_eV": 3.5, "least_unscreened_plasma_energy_over_polarisations_eV": 3.02, "polarisation_of_plasmon_and_onset": "in the direction in which the crystal conducts best", "lowest_plasmon_eV": 8.74, "interband_onset_eV": null, "reflectance_percent": {"450 nm": 52, "550 nm": 65, "633 nm": 71, "650 nm": 73}, "permittivity_at_633_nm": {"ε1": -8.4, "ε2": 5.9}, "interband_ε2": {"0.5 eV": 80, "0.75 eV": 49, "1 eV": 27, "1.25 eV": 16, "1.5 eV": 10, "2 eV": 5.5, "3 eV": 3.4, "5 eV": 2.1}, "plasmonic_quality_−ε1/ε2_at_633_nm": 1.4, "colour_CIELAB": {"L*": 85, "a*": -1, "b*": 12, "C*": 12}, "sunlight_absorbed_by_an_opaque_piece_percent": 30, "daylight_through_a_10_nm_film_percent": 56, "width_of_hyperbolic_range_eV": 0.0, "absorption_of_a_small_sphere_in_water_um2_per_um3": {"400 to 700 nm": 56, "700 to 1350 nm": 5.5}, "mean_interband_ε2_from_800_to_2500_nm": 33}, "ground_state": {"method": "r²SCAN", "program": "dft", "energy_above_hull_meV_per_atom": 56, "magnetic_order": "none"}, "notes_on_the_results": {"notes": ["The free electrons' plasma energy is 3.50 eV (4.2 perpendicular to the bc plane, 3.1 along c and 3.0 along b). The plasmon is given for light polarised in the direction in which the crystal conducts best. With the transitions between bands, the lowest plasmon lies at 8.74 eV, where that polarisation's ε₁ rises through zero and ε₂, with the free electrons' part, is 0.74.", "For light polarised in the direction in which the crystal conducts best, the ε₂ of the transitions between bands is already over 1 at 0.3 eV, the lowest energy that is looked at, so no onset is given. A clear window, in which it stays under 1 just above the plasmon, is looked for only where the plasmon lies under 5 eV.", "At 633 nm, depending on the polarisation, the reflectance runs from 69 to 74%, a contrast of 5 points.", "Between 0.5 and 5 eV, a small sphere of it in water absorbs with its most prominent peak at 3.76 eV, where its cross-section for each volume is 95 μm² per μm³ and ε is −1.8 + 2.6i for the polarisation that absorbs most. The sphere's plasmon needs ε₁ near −3.5 and a small ε₂.", "From 6.20 eV to 6.65 eV, ε₁ is negative for one polarisation and positive for another, and that is the widest of several such stretches. But to count as hyperbolic it has to be larger in size than ε₂ in both, and no such range is 0.05 eV wide. Within that stretch it comes nearest at 6.44 eV, where ε is −0.36 + 2.0i at 10° from a and 0.14 + 1.6i nearly perpendicular to the ab plane.", "The remaining notes are on the crystal's structure and ground state.", "Another structure of this formula, one from Alexandria in space group Cmcm, lies 39 meV per atom below the crystal."]}, "run_times": {"this_property": ["r²SCAN single point with independent-particle optics (6 atoms, 300 k-points, 114 bands, k·p interpolation between the k-points): 2.7 min on 4 vCPUs (Intel Xeon)."]}}